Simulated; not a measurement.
{"material": "amorphous Al₁O₀.₃₃N₀.₇₈ on GaN", "family": "amorphous insulators on GaN and silicon carbide", "design": {"channel": "GaN", "host": "Al", "guest": null, "share": 0.4, "nitrogen": 0.7}, "what": "one cell of amorphous Al₁O₀.₃₃N₀.₇₈", "formula": "Al64N50O21", "method": "Quenched from the melt with the learned potential PET-MAD, which also gave the vibrations, and relaxed with its cell in r²SCAN (our DFT code). The gap with vibrations is from one snapshot, so its difference from the gap at rest is noisy. A gap is at Γ. It passes over one filled level for every 20 anions, and up to as many empty ones that are spread over fewer than ten atoms. Our DFT code is version 0.2.0, and VASP is version 6.6.1, in our patched build r10. PET-MAD gives forces in two ways, as the gradient of its energy and by a quicker direct prediction, which needn't agree with it. This cell was quenched with the gradient, and the glasses in the method's own check against measurements with the direct forces. The optical permittivity is from r²SCAN in VASP.", "check_against_measurements": {"summary": "Barriers for holes were compared with 18 photoemission values from three groups, mostly of simple oxides on GaN. A change of insulator within one group's values was 0.63 eV off, against 1.03 eV for predicting no change, but among the metal oxides alone it was hardly better than predicting no change. Barriers for electrons failed the same check (1.6 eV off, no better than no change), and oxynitrides, the interface's own dipole and the other properties are unchecked.", "properties": {"barrier for holes": {"bar": "missed, with an error in a change of 0.63 eV, where 0.5 was allowed and predicting no change gives 1.03", "least_change_taken_as_resolved": "0.65 eV"}}, "failed": {"barrier for electrons": "an error in a change of 1.63 eV, against a bar of 0.50 and 1.60 for predicting no change"}}, "known_limit": "Against 12 measured cases on GaN and SiC, ten of this method's conduction edges were within about 0.8 eV, as often high as low. MgO's was about 3 eV too low, and that of an oxide of Al and Ti 1.5 eV too high. So a change in the barrier for electrons between insulators was no better than predicting none.", "caveats": ["By our own rule, a cell is partly crystallised if its cations' strongest Bragg peak is over half a perfect crystal's. Glassy ones have 0.15 to 0.4 of it, and some lie between.", "The hybrid's gaps of these glasses can miss those of real films by about 2 eV either way. Silica's is 9.9 eV against a measured 8.9 (Afanas'ev and Stesmans, 2000), and MgO's barriers on GaN are 2.3 eV for holes and 0.1 for electrons, against a measured 1.2 and 2.8 (Supardan and colleagues, 2019)."], "quench_ps": 13.8, "partly_crystallised": false, "density_g_cm3": 2.986, "optical_permittivity_zz": 3.873, "gap_ev": {"r2scan": 2.964, "hse06": 3.745, "dielectric_dependent_pbe0": 4.547, "dielectric_dependent_pbe0_with_vibrations": 4.507}, "cations": {"Al": {"anions_around": 4.031, "median_bond_angstrom": 1.873}}, "largest_force_left_ev_angstrom": 0.031, "structure_from_learned_potential": {"lattice_angstrom": [[11.549, 0.0, 0.0], [0.0, 11.549, 0.0], [0.0, 0.0, 11.549]], "sites_fractional": [["O", 0.3813, 0.9839, 0.2726], ["O", 0.8663, 0.8776, 0.9322], ["Al", 0.3232, 0.0548, 0.6003], ["N", 0.0197, 0.0378, 0.6988], ["N", 0.0973, 0.4403, 0.3187], ["Al", 0.7062, 0.2677, 0.2109], ["O", 0.8834, 0.4833, 0.7548], ["Al", 0.0037, 0.5766, 0.7153], ["Al", 0.483, 0.4135, 0.2212], ["N", 0.9555, 0.2944, 0.4547], ["N", 0.6051, 0.6709, 0.3418], ["Al", 0.3263, 0.8488, 0.3332], ["Al", 0.7902, 0.1553, 0.9838], ["Al", 0.9088, 0.3292, 0.7797], ["N", 0.8451, 0.5175, 0.3547], ["N", 0.8308, 0.0942, 0.4123], ["Al", 0.5113, 0.4343, 0.777], ["Al", 0.6221, 0.4176, 0.4663], ["N", 0.4065, 0.3478, 0.7022], ["Al", 0.8681, 0.0707, 0.716], ["N", 0.1056, 0.2846, 0.1184], ["N", 0.6659, 0.2485, 0.0461], ["Al", 0.1583, 0.4068, 0.8164], ["N", 0.1215, 0.5559, 0.8387], ["Al", 0.8954, 0.966, 0.061], ["N", 0.488, 0.5229, 0.4909], ["O", 0.4549, 0.161, 0.8863], ["N", 0.2254, 0.359, 0.5017], ["N", 0.4122, 0.9567, 0.6921], ["Al", 0.2743, 0.7359, 0.5744], ["O", 0.2628, 0.1984, 0.2866], ["Al", 0.35, 0.2426, 0.8066], ["O", 0.0597, 0.0961, 0.2978], ["Al", 0.8943, 0.7455, 0.8555], ["N", 0.8361, 0.2225, 0.6763], ["N", 0.2599, 0.1615, 0.6993], ["Al", 0.8374, 0.5733, 0.0515], ["Al", 0.7577, 0.8127, 0.1926], ["Al", 0.1184, 0.9861, 0.3899], ["Al", 0.5123, 0.2114, 0.025], ["O", 0.7991, 0.9292, 0.702], ["Al", 0.1059, 0.1638, 0.7128], ["O", 0.1777, 0.8776, 0.3021], ["Al", 0.0035, 0.773, 0.4777], ["Al", 0.1944, 0.8918, 0.9969], ["N", 0.3669, 0.8973, 0.9735], ["Al", 0.611, 0.732, 0.8086], ["Al", 0.9572, 0.2652, 0.0751], ["Al", 0.7473, 0.9389, 0.8529], ["O", 0.4921, 0.5613, 0.1451], ["Al", 0.7321, 0.5273, 0.7382], ["N", 0.3894, 0.8088, 0.4812], ["Al", 0.3235, 0.2763, 0.592], ["Al", 0.6834, 0.0346, 0.3842], ["Al", 0.3567, 0.9994, 0.105], ["O", 0.5865, 0.1389, 0.7], ["Al", 0.156, 0.1473, 0.1734], ["N", 0.2037, 0.025, 0.0903], ["N", 0.435, 0.4852, 0.9115], ["O", 0.9307, 0.6444, 0.9556], ["Al", 0.3461, 0.101, 0.3719], ["Al", 0.6987, 0.7708, 0.4313], ["N", 0.5503, 0.5911, 0.7367], ["N", 0.0646, 0.3205, 0.7188], ["N", 0.2284, 0.5187, 0.0839], ["N", 0.3128, 0.7155, 0.7416], ["Al", 0.0645, 0.374, 0.5501], ["Al", 0.7048, 0.5534, 0.2795], ["Al", 0.5172, 0.8462, 0.9862], ["Al", 0.5161, 0.0373, 0.7912], ["O", 0.7431, 0.0164, 0.0619], ["N", 0.7028, 0.5121, 0.0011], ["Al", 0.5281, 0.7195, 0.2083], ["Al", 0.072, 0.8037, 0.2104], ["N", 0.0379, 0.6942, 0.3363], ["Al", 0.5531, 0.1495, 0.5443], ["N", 0.259, 0.6143, 0.4736], ["O", 0.4314, 0.3283, 0.0935], ["N", 0.9796, 0.5251, 0.1248], ["Al", 0.1151, 0.5729, 0.4169], ["Al", 0.226, 0.3424, 0.3381], ["O", 0.6472, 0.1222, 0.2579], ["N", 0.6209, 0.7722, 0.5792], ["N", 0.3485, 0.4459, 0.301], ["N", 0.1729, 0.8761, 0.835], ["Al", 0.5065, 0.887, 0.5617], ["Al", 0.8214, 0.225, 0.516], ["Al", 0.774, 0.7886, 0.6416], ["Al", 0.9377, 0.1815, 0.3352], ["N", 0.0159, 0.535, 0.5544], ["N", 0.7339, 0.89, 0.3318], ["N", 0.7884, 0.6594, 0.1805], ["Al", 0.5535, 0.5586, 0.9988], ["Al", 0.4169, 0.6262, 0.8274], ["O", 0.2395, 0.0258, 0.4699], ["O", 0.9342, 0.1116, 0.0433], ["Al", 0.337, 0.4793, 0.4694], ["N", 0.629, 0.399, 0.288], ["Al", 0.0714, 0.8879, 0.7101], ["N", 0.4024, 0.1692, 0.5041], ["N", 0.5953, 0.9065, 0.8542], ["Al", 0.1613, 0.7117, 0.8073], ["Al", 0.9374, 0.3937, 0.3256], ["N", 0.5965, 0.8467, 0.1318], ["N", 0.8486, 0.7337, 0.5102], ["N", 0.7167, 0.5189, 0.5702], ["O", 0.992, 0.9207, 0.4389], ["Al", 0.7225, 0.3687, 0.9468], ["N", 0.8711, 0.2791, 0.2218], ["Al", 0.8803, 0.9511, 0.3403], ["O", 0.4905, 0.0766, 0.0941], ["Al", 0.3231, 0.5779, 0.1985], ["Al", 0.6182, 0.0108, 0.1512], ["N", 0.663, 0.3797, 0.7934], ["N", 0.7623, 0.6998, 0.7768], ["Al", 0.3273, 0.4171, 0.0057], ["Al", 0.5838, 0.6108, 0.5849], ["Al", 0.6808, 0.2615, 0.6909], ["N", 0.0069, 0.7385, 0.7435], ["N", 0.5174, 0.6995, 0.9353], ["N", 0.3762, 0.716, 0.2592], ["N", 0.6591, 0.2718, 0.5247], ["O", 0.2545, 0.3241, 0.9015], ["O", 0.7837, 0.0848, 0.8498], ["O", 0.134, 0.8141, 0.5734], ["N", 0.5771, 0.007, 0.4897], ["Al", 0.1083, 0.4363, 0.1573], ["Al", 0.9273, 0.6128, 0.2538], ["N", 0.8716, 0.3024, 0.9367], ["Al", 0.4379, 0.665, 0.4088], ["Al", 0.3303, 0.8725, 0.8095], ["Al", 0.0781, 0.6147, 0.0183], ["N", 0.9223, 0.8871, 0.194], ["Al", 0.8557, 0.5677, 0.5056], ["N", 0.1232, 0.7632, 0.0643]]}, "structure_after_r2scan": {"lattice_angstrom": [[11.548, 0.006, -0.056], [0.006, 11.618, -0.181], [-0.056, -0.181, 11.457]], "sites_fractional": [["O", 0.3794, 0.9822, 0.2722], ["O", 0.867, 0.8795, 0.9318], ["Al", 0.324, 0.0544, 0.5994], ["N", 0.0182, 0.0371, 0.7011], ["N", 0.0956, 0.4403, 0.3184], ["Al", 0.706, 0.2666, 0.2124], ["O", 0.8843, 0.4821, 0.7551], ["Al", 0.0041, 0.5765, 0.717], ["Al", 0.4829, 0.4147, 0.2216], ["N", 0.9547, 0.295, 0.4557], ["N", 0.6041, 0.6711, 0.3394], ["Al", 0.325, 0.849, 0.3335], ["Al", 0.7895, 0.1554, 0.9837], ["Al", 0.9093, 0.3294, 0.781], ["N", 0.8454, 0.5167, 0.3514], ["N", 0.8318, 0.0946, 0.4114], ["Al", 0.5113, 0.4356, 0.7761], ["Al", 0.6231, 0.4167, 0.4655], ["N", 0.4048, 0.3473, 0.7039], ["Al", 0.866, 0.069, 0.7155], ["N", 0.1053, 0.2845, 0.118], ["N", 0.6652, 0.2471, 0.0457], ["Al", 0.1616, 0.4085, 0.815], ["N", 0.1232, 0.5572, 0.84], ["Al", 0.8938, 0.9678, 0.0625], ["N", 0.4892, 0.5242, 0.4885], ["O", 0.4539, 0.1599, 0.8856], ["N", 0.2261, 0.3611, 0.5012], ["N", 0.4122, 0.9578, 0.6922], ["Al", 0.274, 0.7376, 0.5749], ["O", 0.2637, 0.1991, 0.2857], ["Al", 0.3501, 0.2425, 0.8061], ["O", 0.0597, 0.0974, 0.2965], ["Al", 0.8954, 0.7459, 0.8571], ["N", 0.8361, 0.2203, 0.6767], ["N", 0.2579, 0.1629, 0.6963], ["Al", 0.8382, 0.5738, 0.0511], ["Al", 0.7595, 0.8128, 0.1932], ["Al", 0.117, 0.9871, 0.3855], ["Al", 0.5108, 0.2101, 0.026], ["O", 0.7991, 0.9265, 0.7022], ["Al", 0.1043, 0.1632, 0.7123], ["O", 0.1764, 0.8763, 0.2986], ["Al", 0.0033, 0.7762, 0.4766], ["Al", 0.1947, 0.8916, 0.9971], ["N", 0.3673, 0.895, 0.9758], ["Al", 0.6124, 0.73, 0.8122], ["Al", 0.9566, 0.265, 0.0758], ["Al", 0.7466, 0.9396, 0.8544], ["O", 0.4899, 0.5585, 0.1465], ["Al", 0.733, 0.5262, 0.737], ["N", 0.3881, 0.8092, 0.4817], ["Al", 0.3218, 0.2763, 0.5907], ["Al", 0.6839, 0.0329, 0.3854], ["Al", 0.3561, 0.9993, 0.1066], ["O", 0.5863, 0.1398, 0.7008], ["Al", 0.1553, 0.1486, 0.1717], ["N", 0.2038, 0.0261, 0.0885], ["N", 0.4344, 0.4881, 0.9108], ["O", 0.9278, 0.6444, 0.955], ["Al", 0.343, 0.101, 0.3708], ["Al", 0.6999, 0.7697, 0.4305], ["N", 0.5515, 0.5906, 0.737], ["N", 0.0643, 0.3208, 0.7183], ["N", 0.2271, 0.5182, 0.0839], ["N", 0.3139, 0.7161, 0.7438], ["Al", 0.0652, 0.3749, 0.5507], ["Al", 0.7046, 0.5534, 0.2757], ["Al", 0.5178, 0.8468, 0.9878], ["Al", 0.5182, 0.0377, 0.7905], ["O", 0.7412, 0.0174, 0.0581], ["N", 0.7014, 0.5085, 0.0105], ["Al", 0.5274, 0.722, 0.2071], ["Al", 0.0702, 0.8014, 0.2067], ["N", 0.0389, 0.6942, 0.3353], ["Al", 0.5524, 0.1489, 0.5442], ["N", 0.2593, 0.6148, 0.4727], ["O", 0.4319, 0.3293, 0.091], ["N", 0.9808, 0.525, 0.1205], ["Al", 0.1143, 0.5734, 0.4181], ["Al", 0.2253, 0.3436, 0.3355], ["O", 0.6487, 0.1212, 0.26], ["N", 0.6213, 0.7714, 0.5777], ["N", 0.3471, 0.4458, 0.2998], ["N", 0.1746, 0.8794, 0.8349], ["Al", 0.5079, 0.8871, 0.5616], ["Al", 0.8216, 0.2253, 0.5161], ["Al", 0.773, 0.7857, 0.6429], ["Al", 0.9365, 0.1811, 0.3339], ["N", 0.0162, 0.5342, 0.555], ["N", 0.7371, 0.8878, 0.336], ["N", 0.791, 0.6607, 0.1826], ["Al", 0.5534, 0.558, 0.0013], ["Al", 0.4181, 0.6272, 0.8287], ["O", 0.2383, 0.0263, 0.4674], ["O", 0.9323, 0.1115, 0.0439], ["Al", 0.3377, 0.481, 0.4688], ["N", 0.6291, 0.3985, 0.289], ["Al", 0.0706, 0.8878, 0.7124], ["N", 0.4019, 0.1673, 0.5046], ["N", 0.5944, 0.9046, 0.854], ["Al", 0.1624, 0.7147, 0.8122], ["Al", 0.9377, 0.3922, 0.3276], ["N", 0.5976, 0.8497, 0.135], ["N", 0.85, 0.7327, 0.5107], ["N", 0.7182, 0.5189, 0.5687], ["O", 0.9935, 0.9224, 0.4387], ["Al", 0.7216, 0.3671, 0.9489], ["N", 0.8702, 0.2777, 0.222], ["Al", 0.8805, 0.9522, 0.3419], ["O", 0.489, 0.0781, 0.0953], ["Al", 0.3233, 0.5771, 0.1998], ["Al", 0.6179, 0.0124, 0.1491], ["N", 0.6637, 0.3823, 0.7937], ["N", 0.7627, 0.6984, 0.7769], ["Al", 0.3293, 0.4192, 0.0048], ["Al", 0.5855, 0.6117, 0.5849], ["Al", 0.6811, 0.2606, 0.6917], ["N", 0.0087, 0.7381, 0.7472], ["N", 0.5224, 0.6988, 0.9399], ["N", 0.3763, 0.7165, 0.2584], ["N", 0.6582, 0.271, 0.525], ["O", 0.2547, 0.3253, 0.9009], ["O", 0.78, 0.0849, 0.8477], ["O", 0.1325, 0.8135, 0.5749], ["N", 0.5785, 0.0055, 0.4906], ["Al", 0.108, 0.4371, 0.1557], ["Al", 0.9285, 0.6098, 0.2537], ["N", 0.8708, 0.301, 0.9377], ["Al", 0.439, 0.6651, 0.4079], ["Al", 0.3318, 0.8742, 0.8099], ["Al", 0.0782, 0.6118, 0.0147], ["N", 0.9214, 0.8879, 0.193], ["Al", 0.8567, 0.568, 0.5046], ["N", 0.1236, 0.7621, 0.0587]]}, "run_times": ["r²SCAN and HSE06 on the channel's crystal in our DFT code (4 atoms): 11 s on 16 vCPUs (Intel Xeon).", "melt and quench of the insulator on the channel with PET-MAD, 10 runs (322 atoms): 879 to 2,201 s each on 16 vCPUs (AMD EPYC, Intel Xeon).", "r²SCAN relaxation of the stack in our DFT code, 10 runs (412 atoms): 277 to 486 s each on 16 vCPUs (AMD EPYC, Intel Xeon).", "melt, quench and vibrations of the glass with PET-MAD, on its energy's gradient, 6 runs (135 atoms): 4,483 to 4,625 s each on 4 vCPUs (AMD EPYC).", "r²SCAN relaxation of the glass in our DFT code, 6 runs (135 atoms): 66 to 176 s each on 16 vCPUs (AMD EPYC).", "levels of the glass in our DFT code, once with HSE06 and twice with dielectric-dependent PBE0, 6 runs (135 atoms): 134 to 224 s each on 16 vCPUs (AMD EPYC, Intel Xeon)."]}